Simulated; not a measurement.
{"formula": "CaMnO3", "space_group": "I4/mmm", "property": "Bader charges", "method": {"name": "r²SCAN+U (U = 1.7 eV on Mn), with Bader's analysis of the density", "program": "our DFT code", "known_error": "In our tests on over 100 crystals, our DFT code's and VASP's mean charges of an element differed by 0.01 e in the median, and by about 0.3 e at most, in perchlorates, where our DFT code's match a calculation with all the electrons."}, "notes": ["A Bader charge is not an oxidation state: in a salt it's usually smaller, and in an alloy it also counts how the atoms share the space.", "Our own script averages the atoms' charges, and gives any maximum of the density on a bond between two like atoms of a non-metal or metalloid to those atoms.", "The remaining notes are on the crystal's structure and ground state.", "In our tests on oxides, the gap in r²SCAN with a U missed measured ones by 0.5 eV on average, and was about as often too wide as too narrow.", "r²SCAN+U can choose the wrong magnetic order, or give one to a crystal that really has none."], "caution": "The crystal's structure or ground state is in some doubt; see the notes after the results.", "values": {"mean_charges_e": {"Ca": 1.62, "Mn": 2.03, "O": -1.21}, "mean_basin_volumes_Å3": {"Ca": 11.0, "Mn": 6.4, "O": 11.4}}, "structure": {"cell": {"a": 7.479, "c": 7.388}, "sites": [["Ca", "2a", 0, 0, 0], ["Ca", "2b", 0, 0, 0.5], ["Ca", "4c", 0, 0.5, 0], ["Mn", "8f", 0.25, 0.25, 0.25], ["O", "8h", 0.2154, 0.2154, 0], ["O", "16n", 0, 0.2523, 0.2885]], "relaxed_in": "r²SCAN+U (U = 1.7 eV on Mn)", "starting_structure": "a calculated one from the Open Quantum Materials Database"}, "ground_state": {"method": "r²SCAN+U", "program": "our DFT code", "energy_above_hull_meV_per_atom": 32, "magnetic_order": "antiferromagnetic"}, "notes_on_the_results": {"notes": ["The remaining notes are on the crystal's structure and ground state.", "Another structure of this formula, one from the Materials Project in space group Pnma, lies 19 meV per atom below the crystal."]}, "run_times": {"this_property": ["Our DFT code, r²SCAN+U single point with Bader charges (40 atoms, 5×5×5 k-mesh, spin-polarised): 35 s on 16 vCPUs (Intel Xeon)."]}}